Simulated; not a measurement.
{"formula": "Er2Cu2O5", "space_group": "Pna2_1", "property": "surface energy and band edges", "of": {"face": "(1 0 1)", "terminations": ["O (out of 3 O), with Cu at 0.42 Å beneath it as cut", "2 O (out of 3 O), with Cu at 0.46 Å, Cu at 0.65 Å, 2 O at 1.15 Å, Er at 1.32 Å, O at 1.62 Å, Er2O at 1.99 Å, O at 2.37 Å, Er at 2.65 Å, 2 O at 2.83 Å, Cu at 3.33 Å, Cu at 3.52 Å, 3 O at 4.02 Å and Cu at 4.51 Å beneath it as cut"]}, "method": {"name": "r²SCAN on a slab", "program": "our DFT code"}, "notes": ["The cut shares one plane's atoms unevenly between the two sides, and a face that ends in a whole plane can have very different values.", "The cut breaks 8.9 Cu–O (1.92 to 1.97 Å) and 5.3 Er–O (2.19 to 2.25 Å) bonds per nm², for the two new faces together.", "The slab's two sides differ, so its energy and stress are their means, and any pair of numbers is in the order of the terminations.", "The slab is bare and stoichiometric. A learned potential (PET-OMat) chose its cut and starting positions, from which r²SCAN relaxed it, with its middle held.", "The remaining notes are on the crystal's structure and ground state.", "Er is calculated as trivalent, with its 4f electrons held in the core, so their moment and levels are left out. Its PAW file is pslibrary's, regenerated with an added f projector that was set by agreement with VASP.", "r²SCAN can choose the wrong magnetic order, or give one to a crystal that really has none."], "caution": "Some of these results are doubtful; see the notes after them.", "structure": {"cell": {"a": 10.733, "b": 3.448, "c": 12.366}, "sites": [["Er", "4a", 0.0428, 0.2192, 0], ["Er", "4a", 0.2075, 0.2184, 0.3287], ["Cu", "4a", 0.0113, 0.3426, 0.7169], ["Cu", "4a", 0.2381, 0.153, 0.6125], ["O", "4a", 0.0718, 0.2792, 0.5664], ["O", "4a", 0.0759, 0.7247, 0.3561], ["O", "4a", 0.1248, 0.3335, 0.1644], ["O", "4a", 0.1744, 0.7212, 0.9734], ["O", "4a", 0.1774, 0.215, 0.7635]], "relaxed_in": "r²SCAN", "starting_structure": "a measured one from the Crystallography Open Database", "slab": {"atoms": 108, "thickness_A": 24.3, "surface_cell": {"a": 3.45, "b": 16.37, "gamma": 90.0}}}, "values": {"mean_surface_energy_J_per_m2": null, "ionisation_energy_eV": null, "electron_affinity_eV": null}, "ground_state": {"method": "r²SCAN", "program": "our DFT code", "energy_above_hull_meV_per_atom": 30, "magnetic_order_without_4f_moments": "antiferromagnetic"}, "notes_on_the_results": {"notes": ["The slab, or the cell that it's set against, may not have kept the crystal's state of spins and orbitals, since the slab has under a quarter of that cell's gap. So its figures are unreliable, and none is given as a value.", "The remaining notes are on the crystal's structure and ground state.", "Without a U, the gap in r²SCAN of a compound with moments on an open d shell can be several times too narrow."], "on_the_method": {"known_error": "None applies, since it gives no value."}}, "run_times": {"this_property": ["The learned potential PET-OMat, first guess at the structure, which DFT may not use (36 atoms): 9 s on 4 vCPUs (AMD EPYC).", "The learned potential PET-OMat, screening and relaxations of candidate slabs, 4 runs: from 2.1 min (at most 96 atoms, 1 face) to 7.1 min (at most 200 atoms, 8 faces) on 16 vCPUs (AMD EPYC), summing to 14 min.", "Our DFT code, r²SCAN single point, 18 runs (spin-polarised): from 32 s (36 atoms, 36 k-points) to 33 min (72 atoms, 64 k-points, cell with vacuum) on 16 vCPUs (Intel Xeon), summing to 2.1 h.", "Our DFT code, r²SCAN single point, 4 runs (108 atoms, 64 k-points, spin-polarised, cell with vacuum): 14 to 26 min each on 32 vCPUs (Intel Xeon), summing to 76 min.", "Our DFT code, r²SCAN relaxation in a fixed cell, 8 runs (spin-polarised, cell with vacuum): from 1.8 min (36 atoms, 10 k-points, 6 steps) to 12 min (144 atoms, 12 k-points, 5 steps) on 16 vCPUs (Intel Xeon), summing to 42 min.", "Our DFT code, r²SCAN relaxation in a fixed cell, 2 runs (108 atoms, 33 k-points, spin-polarised, cell with vacuum): 24 min (14 steps) and 50 min (13 steps) on 32 vCPUs (Intel Xeon).", "Our DFT code, r²SCAN single point with band energies, 3 runs (spin-polarised): from 50 s (36 atoms, 24 k-points, bands at 1 k-point) to 23 min (144 atoms, 15 k-points, bands at 14 k-points, cell with vacuum) on 16 vCPUs (Intel Xeon), summing to 34 min.", "Our DFT code, r²SCAN single point with band energies, 2 runs (108 atoms, 64 k-points, bands at 29 k-points, spin-polarised, cell with vacuum): 24 to 29 min each on 32 vCPUs (Intel Xeon).", "Our DFT code, HSE06 single point with band energies (36 atoms, 24 k-points, bands at 7 k-points, spin-polarised): 17 min on 32 vCPUs (Intel Xeon).", "Our DFT code, HSE06 single point (72 atoms, 6 k-points, spin-polarised, cell with vacuum): 2.0 h on 32 vCPUs (Intel Xeon).", "Our DFT code, HSE06 single point (36 atoms, 10 k-points, spin-polarised, cell with vacuum): 57 min on 16 vCPUs (Intel Xeon).", "Our DFT code, HSE06 single point, with its SCF unconverged (72 atoms, 12 k-points, spin-polarised, cell with vacuum): 53 min on 32 vCPUs (Intel Xeon).", "Our DFT code, HSE06 single point, unfinished, 2 runs (72 atoms, 12 k-points, spin-polarised, cell with vacuum): 5.0 to 7.5 h each on 32 vCPUs (Intel Xeon).", "Together these used 684 vCPU-hours.", "These runs were for 4 cuts of its faces together."]}}